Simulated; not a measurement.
{"formula": "AgMgIn2Te4", "space_group": "Fmm2", "property": "electric field gradients and quadrupole couplings", "method": {"name": "r²SCAN+rVV10", "program": "dft", "known_error": "In our tests on 74 crystals, 83 quadrupole couplings of various elements lay typically 10% from the measured ones, and within 25% four times in five, though small ones can be far off."}, "notes": ["The gradients are for atoms at rest. Vzz is the tensor's principal value of largest size. A coupling is the size of eQVzz/h, for the isotope's tabulated quadrupole moment Q (Stone, IAEA, INDC(NDS)-0833, 2021). A site's number counts its element's sites in the structure's order.", "Spin–orbit coupling is left out, which can move the gradients at and beside In and Te. In our tests it moved some heavy elements' by next to nothing, and Bi's in Bi₂Se₃ by over half."], "caution": "Some of these results are doubtful; see the notes after them.", "structure": {"cell": {"a": 9.008, "b": 10.19, "c": 11.876}, "sites": [["Ag", "4a", 0, 0, 0], ["Mg", "4a", 0, 0, 0.4959], ["In", "8b", 0.25, 0.25, 0.252], ["Te", "8c", 0, 0.2492, 0.6011], ["Te", "8d", 0.2506, 0, 0.3598]], "relaxed_in": "r²SCAN+rVV10", "starting_structure": "a calculated one from the Alexandria database"}, "values": {"sites": {"Ag": {"Vzz_1e21_V_per_m2": 2.1, "asymmetry": 0.52}, "Mg": {"Vzz_1e21_V_per_m2": 0.47, "asymmetry": 0.22, "isotope": "25Mg", "quadrupole_coupling_size_MHz": 2.25, "highest_NQR_line_MHz": 0.67}, "In": {"Vzz_1e21_V_per_m2": 1.51, "asymmetry": 0.94, "Vzz_axis": "along a", "isotope": "115In", "quadrupole_coupling_size_MHz": 28.2, "highest_NQR_line_MHz": 4.34}, "Te1": {"Vzz_1e21_V_per_m2": -12.5, "asymmetry": 0.93}, "Te2": {"Vzz_1e21_V_per_m2": 37.5, "asymmetry": 0.35}}}, "ground_state": {"method": "r²SCAN+rVV10", "program": "dft", "energy_above_hull_meV_per_atom": 90, "magnetic_order": "none"}, "notes_on_the_results": {"notes": ["By Löwdin's projections, In's p orbital along the axis of Vzz holds 0.53 electrons, and the two across it 0.58 each on average. These counts move charge from anions to cations, so they compare only between sites with like neighbours, and to about 0.03 electron. In our tests an imbalance of under 0.2 electron followed the gradient poorly.", "At Ag, Mg, Te1 and Te2, a coarser mesh of k-points may change the gradient by up to a quarter, or by 0.04 × 10²¹ V/m² where it is small.", "Where the asymmetry is near 1, Vzz's sign and axis say little."]}, "run_times": {"this_property": ["r²SCAN+rVV10 single point with electric field gradients, 2 runs (8 atoms): 26 s (720 k-points) and 43 s (12×12×12 k-mesh) on 16 vCPUs (AMD EPYC).", "r²SCAN+rVV10 single point (8 atoms, 384 k-points): 26 s on 16 vCPUs (AMD EPYC).", "Together these used 25 vCPU-minutes."]}}